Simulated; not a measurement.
{"formula": "Ca6Sn2NCl", "space_group": "Fm-3m", "property": "electric field gradients and quadrupole couplings", "method": {"name": "r²SCAN+rVV10", "program": "dft", "known_error": "In our tests on 74 crystals, 83 quadrupole couplings of various elements lay typically 10% from the measured ones, and within 25% four times in five, though small ones can be far off."}, "notes": ["The gradients are for atoms at rest. Vzz is the tensor's principal value of largest size. A coupling is the size of eQVzz/h, for the isotope's tabulated quadrupole moment Q (Stone, IAEA, INDC(NDS)-0833, 2021).", "Spin–orbit coupling is left out, which can move the gradients at and beside Sn. In our tests it moved some heavy elements' by next to nothing, and Bi's in Bi₂Se₃ by over half.", "The remaining notes are on the crystal's structure and ground state.", "The ground state's two gaps alone don't show whether spin–orbit coupling has inverted the bands.", "With spin–orbit coupling a gap in r²SCAN+rVV10 is usually too narrow, unless the bands are inverted, so it needn't be nearer the real one than the gap without."], "caution": "The crystal's structure or ground state is in some doubt; see the notes after the results.", "values": {"sites": {"Ca": {"Vzz_1e21_V_per_m2": -3.81, "asymmetry": 0.0, "Vzz_axis": "along ⟨100⟩ (towards a neighbouring N)", "isotope": "43Ca", "quadrupole_coupling_size_MHz": 3.75, "highest_NQR_line_MHz": 0.805}, "Sn": {"Vzz_1e21_V_per_m2": 0.0}, "N": {"Vzz_1e21_V_per_m2": 0.0}, "Cl": {"Vzz_1e21_V_per_m2": 0.0}}}, "structure": {"cell": {"a": 10.089}, "sites": [["Ca", "24e", 0.2319, 0, 0], ["Sn", "8c", 0.25, 0.25, 0.25], ["N", "4a", 0, 0, 0], ["Cl", "4b", 0.5, 0.5, 0.5]], "relaxed_in": "r²SCAN+rVV10", "starting_structure": "a calculated one from the Alexandria database"}, "ground_state": {"method": "r²SCAN+rVV10", "program": "dft", "energy_above_hull_meV_per_atom": 7, "magnetic_order": "none"}, "notes_on_the_results": {"notes": ["Among the atoms of Ca, Vzz lies along 3 different directions.", "The remaining notes are on the crystal's structure and ground state.", "In r²SCAN+rVV10, a gap as narrow as this crystal's is often half the real one, or less."]}, "run_times": {"this_property": ["r²SCAN+rVV10 single point with electric field gradients (10 atoms, 6×6×6 k-mesh): 21 s on 4 vCPUs (Intel Xeon)."]}}